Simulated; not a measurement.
{"series": "Fluorite oxides, in a cell of 32 formula units, as a (011) film at -2% strain", "what_changes": "the host", "about": "These values are gathered from the members' own records, and the series may have further members that aren't given here. A pair of members is compared in the methods that have both. The methods disagree on it if two put it in opposite orders, each by more than any stated margin, and it's otherwise too close to tell if one is within that margin. Signs are counted likewise. A percentage is null where the mean size is within the margin. Agreement between methods doesn't show that they're right.", "quantities": [{"quantity": "the monoclinic (P2₁/c) phase's energy over that of the polar phase in the film's named orientation, in meV per formula unit", "methods_and_checks": ["DFT, from structures that the learned potential PET-MAD proposed. Each semilocal functional has its own relaxations, and any other method is a single point on those of r²SCAN+rVV10. A film is a bulk cell, strained from its own composition's stress-free polar phase. This phase takes its lowest orientation on that plane in r²SCAN+rVV10, while the polar one that it's set against isn't turned. The other methods mostly keep that orientation, which needn't be their lowest. The nearest checks against measurements follow, for r²SCAN+rVV10. The tetragonal phase's energy over the monoclinic's at 0 K, against the heats of that change in hot HfO2 and ZrO2: 28% too high on 2 values (mark 30%); the change is 98% off. This missed our marks. Whether the dopants with which one lab found a high remanent polarisation (Y, La, Sr, Ba, Nd, Sm and Er) favour polar over monoclinic HfO2, at 6.25%, more than those with a low one (Al, Ga, In, Mg, Co and Ni): 42 of 42 pairs go the right way. This met our marks. The order within either group wasn't tested. Which way HfO2's phases move with more Y, Sr, Ba, Mg or Ce, against experiment: 5 of 6 go the right way. This met our marks. The wrong one is Mg's."], "members": [{"member": "Hf0.5Zr0.5O2", "r²SCAN+rVV10": -34.4, "r²SCAN": -52.1, "PBEsol": -46.4, "LDA": -30.4, "HSE06": -71.8}, {"member": "HfO2", "r²SCAN+rVV10": -39.9, "r²SCAN": -58.7, "PBEsol": -51.7, "LDA": -36.7, "HSE06": -85.7}, {"member": "ZrO2", "r²SCAN+rVV10": -31.6, "r²SCAN": -48.4, "PBEsol": -43.5, "LDA": -27.0, "HSE06": -60.8}], "agreement": {"margin": 2.0, "all methods": {"on_each_member's_sign": {"agree": 3, "disagree": 0}, "on_each_pair's_order": {"agree": 3, "disagree": 0}}, "r²SCAN against r²SCAN+rVV10": {"on_each_member's_sign": {"agree": 3, "disagree": 0}, "on_each_pair's_order": {"agree": 3, "disagree": 0}, "mean_difference": -17.8, "mean_absolute_difference_as_percent_of_the_mean_size": 50.3, "mean_absolute_difference_in_changes_between_members_as_percent_of_their_mean_size": 24.1}, "PBEsol against r²SCAN+rVV10": {"on_each_member's_sign": {"agree": 3, "disagree": 0}, "on_each_pair's_order": {"agree": 3, "disagree": 0}, "mean_difference": -11.9, "mean_absolute_difference_as_percent_of_the_mean_size": 33.7, "mean_absolute_difference_in_changes_between_members_as_percent_of_their_mean_size": 2.4}, "LDA against r²SCAN+rVV10": {"on_each_member's_sign": {"agree": 3, "disagree": 0}, "on_each_pair's_order": {"agree": 3, "disagree": 0}, "mean_difference": 3.93, "mean_absolute_difference_as_percent_of_the_mean_size": 11.1, "mean_absolute_difference_in_changes_between_members_as_percent_of_their_mean_size": 16.9}, "HSE06 against r²SCAN+rVV10": {"on_each_member's_sign": {"agree": 3, "disagree": 0}, "on_each_pair's_order": {"agree": 3, "disagree": 0}, "mean_difference": -37.5, "mean_absolute_difference_as_percent_of_the_mean_size": 106.1, "mean_absolute_difference_in_changes_between_members_as_percent_of_their_mean_size": 200.0}}}, {"quantity": "the tetragonal (P4₂/nmc) phase's energy over that of the polar phase in the film's named orientation, in meV per formula unit", "methods_and_checks": ["DFT, from structures that the learned potential PET-MAD proposed. Each semilocal functional has its own relaxations, and any other method is a single point on those of r²SCAN+rVV10. A film is a bulk cell, strained from its own composition's stress-free polar phase. This phase takes its lowest orientation on that plane in r²SCAN+rVV10, while the polar one that it's set against isn't turned. The other methods mostly keep that orientation, which needn't be their lowest. The nearest checks against measurements follow, for r²SCAN+rVV10. The tetragonal phase's energy over the monoclinic's at 0 K, against the heats of that change in hot HfO2 and ZrO2: 28% too high on 2 values (mark 30%); the change is 98% off. This missed our marks. Whether the dopants with which one lab found a high remanent polarisation (Y, La, Sr, Ba, Nd, Sm and Er) favour polar over monoclinic HfO2, at 6.25%, more than those with a low one (Al, Ga, In, Mg, Co and Ni): 42 of 42 pairs go the right way. This met our marks. The order within either group wasn't tested. Which way HfO2's phases move with more Y, Sr, Ba, Mg or Ce, against experiment: 5 of 6 go the right way. This met our marks. The wrong one is Mg's."], "members": [{"member": "Hf0.5Zr0.5O2", "note": "Its own record lists a doubt. Of the Hf and Zr that could have eight bonds in the tetragonal cell, fewer keep them in r²SCAN (0%) than in r²SCAN+rVV10 (100%). So that cell has distorted there, and part of the difference between the functionals is one of structure.", "r²SCAN+rVV10": 38.8, "PBEsol": 35.5, "LDA": 21.9, "HSE06": 36.8}, {"member": "HfO2", "note": "No value, as the tetragonal phase distorted past our own limits for counting it as that phase."}, {"member": "ZrO2", "r²SCAN+rVV10": 10.3, "r²SCAN": 15.4, "PBEsol": 9.6, "LDA": -8.8, "HSE06": 15.3}]}, {"quantity": "the best-oriented polar phase's energy over that of the polar phase in the film's named orientation, in meV per formula unit", "methods_and_checks": ["DFT, from structures that the learned potential PET-MAD proposed. Each semilocal functional has its own relaxations, and any other method is a single point on those of r²SCAN+rVV10. A film is a bulk cell, strained from its own composition's stress-free polar phase. This phase takes its lowest orientation on that plane in r²SCAN+rVV10, while the polar one that it's set against isn't turned. The other methods mostly keep that orientation, which needn't be their lowest. The nearest checks against measurements follow, for r²SCAN+rVV10. The tetragonal phase's energy over the monoclinic's at 0 K, against the heats of that change in hot HfO2 and ZrO2: 28% too high on 2 values (mark 30%); the change is 98% off. This missed our marks. Whether the dopants with which one lab found a high remanent polarisation (Y, La, Sr, Ba, Nd, Sm and Er) favour polar over monoclinic HfO2, at 6.25%, more than those with a low one (Al, Ga, In, Mg, Co and Ni): 42 of 42 pairs go the right way. This met our marks. The order within either group wasn't tested. Which way HfO2's phases move with more Y, Sr, Ba, Mg or Ce, against experiment: 5 of 6 go the right way. This met our marks. The wrong one is Mg's."], "members": [{"member": "Hf0.5Zr0.5O2", "r²SCAN+rVV10": 0.0, "r²SCAN": 0.0, "PBEsol": 0.0, "LDA": 0.0, "HSE06": 0.0}, {"member": "HfO2", "r²SCAN+rVV10": 0.0, "r²SCAN": 0.0, "PBEsol": 0.0, "LDA": 0.0, "HSE06": 0.0}, {"member": "ZrO2", "r²SCAN+rVV10": 0.0, "r²SCAN": 0.0, "PBEsol": 0.0, "LDA": 0.0, "HSE06": 0.0}], "agreement": {"margin": 2.0, "all methods": {"on_each_member's_sign": {"agree": 0, "disagree": 0, "too_close_to_tell": 3}, "on_each_pair's_order": {"agree": 0, "disagree": 0, "too_close_to_tell": 3}}, "r²SCAN against r²SCAN+rVV10": {"on_each_member's_sign": {"agree": 0, "disagree": 0, "too_close_to_tell": 3}, "on_each_pair's_order": {"agree": 0, "disagree": 0, "too_close_to_tell": 3}, "mean_difference": 0.0, "mean_absolute_difference_as_percent_of_the_mean_size": null, "mean_absolute_difference_in_changes_between_members_as_percent_of_their_mean_size": null}, "PBEsol against r²SCAN+rVV10": {"on_each_member's_sign": {"agree": 0, "disagree": 0, "too_close_to_tell": 3}, "on_each_pair's_order": {"agree": 0, "disagree": 0, "too_close_to_tell": 3}, "mean_difference": 0.0, "mean_absolute_difference_as_percent_of_the_mean_size": null, "mean_absolute_difference_in_changes_between_members_as_percent_of_their_mean_size": null}, "LDA against r²SCAN+rVV10": {"on_each_member's_sign": {"agree": 0, "disagree": 0, "too_close_to_tell": 3}, "on_each_pair's_order": {"agree": 0, "disagree": 0, "too_close_to_tell": 3}, "mean_difference": 0.0, "mean_absolute_difference_as_percent_of_the_mean_size": null, "mean_absolute_difference_in_changes_between_members_as_percent_of_their_mean_size": null}, "HSE06 against r²SCAN+rVV10": {"on_each_member's_sign": {"agree": 0, "disagree": 0, "too_close_to_tell": 3}, "on_each_pair's_order": {"agree": 0, "disagree": 0, "too_close_to_tell": 3}, "mean_difference": 0.0, "mean_absolute_difference_as_percent_of_the_mean_size": null, "mean_absolute_difference_in_changes_between_members_as_percent_of_their_mean_size": null}}}, {"quantity": "the polar phase's gap, in eV", "methods_and_checks": ["DFT, from structures that the learned potential PET-MAD proposed. Each semilocal functional has its own relaxations, and any other method is a single point on those of r²SCAN+rVV10. A film is a bulk cell, strained from its own composition's stress-free polar phase. The gap counts a defect's level. The nearest checks against measurements follow. The HSE06 gap, against a film of Hf0.5Zr0.5O2: 6% too high on 1 value (mark 10%). This met our marks."], "members": [{"member": "Hf0.5Zr0.5O2", "r²SCAN+rVV10": 4.57, "r²SCAN": 4.56, "PBEsol": 4.01, "LDA": 4.04, "HSE06": 5.7}, {"member": "HfO2", "r²SCAN+rVV10": 4.97, "r²SCAN": 4.98, "PBEsol": 4.37, "LDA": 4.34, "HSE06": 6.14}, {"member": "ZrO2", "r²SCAN+rVV10": 4.46, "r²SCAN": 4.45, "PBEsol": 3.92, "LDA": 3.95, "HSE06": 5.58}], "agreement": {"margin": 0.03, "all methods": {"on_each_member's_sign": {"agree": 3, "disagree": 0}, "on_each_pair's_order": {"agree": 3, "disagree": 0}}, "r²SCAN against r²SCAN+rVV10": {"on_each_member's_sign": {"agree": 3, "disagree": 0}, "on_each_pair's_order": {"agree": 3, "disagree": 0}, "mean_difference": -0.00333, "mean_absolute_difference_as_percent_of_the_mean_size": 0.2, "mean_absolute_difference_in_changes_between_members_as_percent_of_their_mean_size": 3.9}, "PBEsol against r²SCAN+rVV10": {"on_each_member's_sign": {"agree": 3, "disagree": 0}, "on_each_pair's_order": {"agree": 3, "disagree": 0}, "mean_difference": -0.567, "mean_absolute_difference_as_percent_of_the_mean_size": 12.1, "mean_absolute_difference_in_changes_between_members_as_percent_of_their_mean_size": 11.8}, "LDA against r²SCAN+rVV10": {"on_each_member's_sign": {"agree": 3, "disagree": 0}, "on_each_pair's_order": {"agree": 3, "disagree": 0}, "mean_difference": -0.557, "mean_absolute_difference_as_percent_of_the_mean_size": 11.9, "mean_absolute_difference_in_changes_between_members_as_percent_of_their_mean_size": 23.5}, "HSE06 against r²SCAN+rVV10": {"on_each_member's_sign": {"agree": 3, "disagree": 0}, "on_each_pair's_order": {"agree": 3, "disagree": 0}, "mean_difference": 1.14, "mean_absolute_difference_as_percent_of_the_mean_size": 24.4, "mean_absolute_difference_in_changes_between_members_as_percent_of_their_mean_size": 9.8}}}, {"quantity": "the barrier to uniform reversal by the tetragonal structure, in meV per formula unit", "methods_and_checks": ["DFT, from structures that the learned potential PET-MAD proposed. Each semilocal functional has its own relaxations, and any other method is a single point on those of r²SCAN+rVV10. A film is a bulk cell, strained from its own composition's stress-free polar phase. A barrier is its top over the starting state, so it leaves out the larger climb from any lower structure on the way. Barriers have no measured values. The nearest checks against measurements follow, for r²SCAN+rVV10. The steepest slope of a uniform reversal's energy against its polarisation, on the route where it's least, against the coercive fields along c of (111) HfO2 films with Ce, Y or Zr: 7.7 times as large on 5 values (mark 50%). This missed our marks. Films switch by nuclei and moving walls."], "members": [{"member": "Hf0.5Zr0.5O2", "note": "Its own record lists a doubt. In r²SCAN the band by the tetragonal structure settled on another way than in r²SCAN+rVV10, so its top (64.8 meV per formula unit) isn't counted as this route's barrier.", "r²SCAN+rVV10": 57.5, "PBEsol": 53.2, "LDA": 51.1, "HSE06": 52.0}, {"member": "HfO2", "r²SCAN+rVV10": 76.6, "r²SCAN": 75.8, "PBEsol": 70.6, "LDA": 69.0, "HSE06": 67.1}, {"member": "ZrO2", "r²SCAN+rVV10": 37.1, "r²SCAN": 35.3, "PBEsol": 35.0, "LDA": 31.3, "HSE06": 34.2}], "agreement": {"margin": 2.0, "all methods": {"on_each_member's_sign": {"agree": 3, "disagree": 0}, "on_each_pair's_order": {"agree": 3, "disagree": 0}}, "PBEsol against r²SCAN+rVV10": {"on_each_member's_sign": {"agree": 3, "disagree": 0}, "on_each_pair's_order": {"agree": 3, "disagree": 0}, "mean_difference": -4.13, "mean_absolute_difference_as_percent_of_the_mean_size": 7.2, "mean_absolute_difference_in_changes_between_members_as_percent_of_their_mean_size": 9.9}, "LDA against r²SCAN+rVV10": {"on_each_member's_sign": {"agree": 3, "disagree": 0}, "on_each_pair's_order": {"agree": 3, "disagree": 0}, "mean_difference": -6.6, "mean_absolute_difference_as_percent_of_the_mean_size": 11.6, "mean_absolute_difference_in_changes_between_members_as_percent_of_their_mean_size": 4.6}, "HSE06 against r²SCAN+rVV10": {"on_each_member's_sign": {"agree": 3, "disagree": 0}, "on_each_pair's_order": {"agree": 3, "disagree": 0}, "mean_difference": -5.97, "mean_absolute_difference_as_percent_of_the_mean_size": 10.5, "mean_absolute_difference_in_changes_between_members_as_percent_of_their_mean_size": 16.7}, "r²SCAN against r²SCAN+rVV10": {"on_each_member's_sign": {"agree": 2, "disagree": 0}, "on_each_pair's_order": {"agree": 1, "disagree": 0}, "mean_difference": -1.3, "mean_absolute_difference_as_percent_of_the_mean_size": 2.3, "mean_absolute_difference_in_changes_between_members_as_percent_of_their_mean_size": 2.5}}}, {"quantity": "the barrier to uniform reversal across the cation planes, in meV per formula unit", "methods_and_checks": ["DFT, from structures that the learned potential PET-MAD proposed. Each semilocal functional has its own relaxations, and any other method is a single point on those of r²SCAN+rVV10. A film is a bulk cell, strained from its own composition's stress-free polar phase. A barrier is its top over the starting state, so it leaves out the larger climb from any lower structure on the way. Barriers have no measured values. The nearest checks against measurements follow, for r²SCAN+rVV10. The steepest slope of a uniform reversal's energy against its polarisation, on the route where it's least, against the coercive fields along c of (111) HfO2 films with Ce, Y or Zr: 7.7 times as large on 5 values (mark 50%). This missed our marks. Films switch by nuclei and moving walls."], "members": [{"member": "Hf0.5Zr0.5O2", "r²SCAN+rVV10": 138.3, "r²SCAN": 151.9, "PBEsol": 139.8, "LDA": 136.1, "HSE06": 166.6}, {"member": "HfO2", "note": "Its own record lists a doubt. In LDA the band across the cation planes settled on another way than in r²SCAN+rVV10, so its top (148.2 meV per formula unit) isn't counted as this route's barrier.", "r²SCAN+rVV10": 161.9, "r²SCAN": 175.1, "PBEsol": 165.5, "HSE06": 189.2}, {"member": "ZrO2", "r²SCAN+rVV10": 122.7, "r²SCAN": 135.6, "PBEsol": 129.8, "LDA": 126.4, "HSE06": 156.6}], "agreement": {"margin": 2.0, "all methods": {"on_each_member's_sign": {"agree": 3, "disagree": 0}, "on_each_pair's_order": {"agree": 3, "disagree": 0}}, "r²SCAN against r²SCAN+rVV10": {"on_each_member's_sign": {"agree": 3, "disagree": 0}, "on_each_pair's_order": {"agree": 3, "disagree": 0}, "mean_difference": 13.2, "mean_absolute_difference_as_percent_of_the_mean_size": 9.4, "mean_absolute_difference_in_changes_between_members_as_percent_of_their_mean_size": 1.8}, "PBEsol against r²SCAN+rVV10": {"on_each_member's_sign": {"agree": 3, "disagree": 0}, "on_each_pair's_order": {"agree": 3, "disagree": 0}, "mean_difference": 4.07, "mean_absolute_difference_as_percent_of_the_mean_size": 2.9, "mean_absolute_difference_in_changes_between_members_as_percent_of_their_mean_size": 14.3}, "HSE06 against r²SCAN+rVV10": {"on_each_member's_sign": {"agree": 3, "disagree": 0}, "on_each_pair's_order": {"agree": 3, "disagree": 0}, "mean_difference": 29.8, "mean_absolute_difference_as_percent_of_the_mean_size": 21.2, "mean_absolute_difference_in_changes_between_members_as_percent_of_their_mean_size": 16.8}, "LDA against r²SCAN+rVV10": {"on_each_member's_sign": {"agree": 2, "disagree": 0}, "on_each_pair's_order": {"agree": 1, "disagree": 0}, "mean_difference": 0.75, "mean_absolute_difference_as_percent_of_the_mean_size": 2.3, "mean_absolute_difference_in_changes_between_members_as_percent_of_their_mean_size": 37.8}}}, {"quantity": "the barrier on the lowest free path found, in meV per formula unit", "methods_and_checks": ["DFT, from structures that the learned potential PET-MAD proposed. Each semilocal functional has its own relaxations, and any other method is a single point on those of r²SCAN+rVV10. A film is a bulk cell, strained from its own composition's stress-free polar phase. A barrier is its top over the starting state, so it leaves out the larger climb from any lower structure on the way. On a free path the rows of atoms needn't reverse in step, so its barrier depends on the cell's size. The main method is r²SCAN+rVV10. The other methods have only the saddle that is highest in the main one. Barriers have no measured values. The nearest checks against measurements follow, for r²SCAN+rVV10. The steepest slope of a uniform reversal's energy against its polarisation, on the route where it's least, against the coercive fields along c of (111) HfO2 films with Ce, Y or Zr: 7.7 times as large on 5 values (mark 50%). This missed our marks. Films switch by nuclei and moving walls."], "members": [{"member": "Hf0.5Zr0.5O2", "note": "Its own record lists a doubt. In PET-MAD the free path passes through a structure 35 meV per formula unit below both polar states. The barrier that is given counts from the start, and the climb out of that structure is larger.", "r²SCAN+rVV10": 21.9, "r²SCAN": 23.2, "PBEsol": 21.8, "LDA": 22.8, "HSE06": 24.9}, {"member": "HfO2", "note": "Its own record lists a doubt. In PET-MAD the free path passes through a structure 41 meV per formula unit below both polar states. The barrier that is given counts from the start, and the climb out of that structure is larger.", "r²SCAN+rVV10": 23.9, "r²SCAN": 25.0, "PBEsol": 23.5, "LDA": 24.6, "HSE06": 25.2}, {"member": "ZrO2", "note": "Its own record lists a doubt. In PET-MAD the free path passes through a structure 28 meV per formula unit below both polar states. The barrier that is given counts from the start, and the climb out of that structure is larger.", "r²SCAN+rVV10": 19.4, "r²SCAN": 20.8, "PBEsol": 19.5, "LDA": 20.7, "HSE06": 24.1}], "agreement": {"margin": 2.0, "all methods": {"on_each_member's_sign": {"agree": 3, "disagree": 0}, "on_each_pair's_order": {"agree": 0, "disagree": 0, "too_close_to_tell": 3}}, "r²SCAN against r²SCAN+rVV10": {"on_each_member's_sign": {"agree": 3, "disagree": 0}, "on_each_pair's_order": {"agree": 2, "disagree": 0, "too_close_to_tell": 1}, "mean_difference": 1.27, "mean_absolute_difference_as_percent_of_the_mean_size": 5.8, "mean_absolute_difference_in_changes_between_members_as_percent_of_their_mean_size": 6.7}, "PBEsol against r²SCAN+rVV10": {"on_each_member's_sign": {"agree": 3, "disagree": 0}, "on_each_pair's_order": {"agree": 2, "disagree": 0, "too_close_to_tell": 1}, "mean_difference": -0.133, "mean_absolute_difference_as_percent_of_the_mean_size": 0.9, "mean_absolute_difference_in_changes_between_members_as_percent_of_their_mean_size": 11.1}, "LDA against r²SCAN+rVV10": {"on_each_member's_sign": {"agree": 3, "disagree": 0}, "on_each_pair's_order": {"agree": 2, "disagree": 0, "too_close_to_tell": 1}, "mean_difference": 0.967, "mean_absolute_difference_as_percent_of_the_mean_size": 4.4, "mean_absolute_difference_in_changes_between_members_as_percent_of_their_mean_size": 13.3}, "HSE06 against r²SCAN+rVV10": {"on_each_member's_sign": {"agree": 3, "disagree": 0}, "on_each_pair's_order": {"agree": 0, "disagree": 0, "too_close_to_tell": 3}, "mean_difference": 3.0, "mean_absolute_difference_as_percent_of_the_mean_size": 13.8, "mean_absolute_difference_in_changes_between_members_as_percent_of_their_mean_size": 75.6}}}, {"quantity": "the polarisation that reverses by the tetragonal structure, in μC/cm²", "methods_and_checks": ["DFT, from structures that the learned potential PET-MAD proposed. Each semilocal functional has its own relaxations, and any other method is a single point on those of r²SCAN+rVV10. A film is a bulk cell, strained from its own composition's stress-free polar phase. The nearest checks against measurements follow, for r²SCAN+rVV10. The polarisation by the tetragonal route, against spontaneous ones inferred from Y-doped HfO2 films: 12% off on 3 values (mark 20%). This met our marks. That polarisation, against √3 times the remanent one of (111) HfO2 films with Ce, Y or Zr: 2.1 times as large on 5 values (mark 20%); the changes are 46% off; 2 of 2 go the right way. This missed our marks. A remanent value counts only the part of a film that is polar and switches."], "members": [{"member": "Hf0.5Zr0.5O2", "r²SCAN+rVV10": 57.9, "r²SCAN": 56.4, "PBEsol": 58.4, "LDA": 60.1}, {"member": "HfO2", "r²SCAN+rVV10": 58.1, "r²SCAN": 56.6, "PBEsol": 58.4, "LDA": 60.5}, {"member": "ZrO2", "r²SCAN+rVV10": 57.9, "r²SCAN": 56.3, "PBEsol": 58.4, "LDA": 59.8}], "agreement": {"margin": 0.3, "all methods": {"on_each_member's_sign": {"agree": 3, "disagree": 0}, "on_each_pair's_order": {"agree": 0, "disagree": 0, "too_close_to_tell": 3}}, "r²SCAN against r²SCAN+rVV10": {"on_each_member's_sign": {"agree": 3, "disagree": 0}, "on_each_pair's_order": {"agree": 0, "disagree": 0, "too_close_to_tell": 3}, "mean_difference": -1.53, "mean_absolute_difference_as_percent_of_the_mean_size": 2.6, "mean_absolute_difference_in_changes_between_members_as_percent_of_their_mean_size": null}, "PBEsol against r²SCAN+rVV10": {"on_each_member's_sign": {"agree": 3, "disagree": 0}, "on_each_pair's_order": {"agree": 0, "disagree": 0, "too_close_to_tell": 3}, "mean_difference": 0.433, "mean_absolute_difference_as_percent_of_the_mean_size": 0.7, "mean_absolute_difference_in_changes_between_members_as_percent_of_their_mean_size": null}, "LDA against r²SCAN+rVV10": {"on_each_member's_sign": {"agree": 3, "disagree": 0}, "on_each_pair's_order": {"agree": 0, "disagree": 0, "too_close_to_tell": 3}, "mean_difference": 2.17, "mean_absolute_difference_as_percent_of_the_mean_size": 3.7, "mean_absolute_difference_in_changes_between_members_as_percent_of_their_mean_size": null}}}, {"quantity": "the polarisation that reverses across the cation planes, in μC/cm²", "methods_and_checks": ["DFT, from structures that the learned potential PET-MAD proposed. Each semilocal functional has its own relaxations, and any other method is a single point on those of r²SCAN+rVV10. A film is a bulk cell, strained from its own composition's stress-free polar phase. The nearest checks against measurements follow, for r²SCAN+rVV10. The polarisation by the tetragonal route, against spontaneous ones inferred from Y-doped HfO2 films: 12% off on 3 values (mark 20%). This met our marks. That polarisation, against √3 times the remanent one of (111) HfO2 films with Ce, Y or Zr: 2.1 times as large on 5 values (mark 20%); the changes are 46% off; 2 of 2 go the right way. This missed our marks. A remanent value counts only the part of a film that is polar and switches."], "members": [{"member": "Hf0.5Zr0.5O2", "r²SCAN+rVV10": 65.6, "r²SCAN": 66.5, "PBEsol": 65.4, "LDA": 65.6}, {"member": "HfO2", "r²SCAN+rVV10": 66.5, "r²SCAN": 67.3, "PBEsol": 66.2, "LDA": 66.2}, {"member": "ZrO2", "r²SCAN+rVV10": 64.6, "r²SCAN": 65.6, "PBEsol": 64.7, "LDA": 65.1}], "agreement": {"margin": 0.3, "all methods": {"on_each_member's_sign": {"agree": 3, "disagree": 0}, "on_each_pair's_order": {"agree": 3, "disagree": 0}}, "r²SCAN against r²SCAN+rVV10": {"on_each_member's_sign": {"agree": 3, "disagree": 0}, "on_each_pair's_order": {"agree": 3, "disagree": 0}, "mean_difference": 0.9, "mean_absolute_difference_as_percent_of_the_mean_size": 1.4, "mean_absolute_difference_in_changes_between_members_as_percent_of_their_mean_size": 10.5}, "PBEsol against r²SCAN+rVV10": {"on_each_member's_sign": {"agree": 3, "disagree": 0}, "on_each_pair's_order": {"agree": 3, "disagree": 0}, "mean_difference": -0.133, "mean_absolute_difference_as_percent_of_the_mean_size": 0.3, "mean_absolute_difference_in_changes_between_members_as_percent_of_their_mean_size": 21.1}, "LDA against r²SCAN+rVV10": {"on_each_member's_sign": {"agree": 3, "disagree": 0}, "on_each_pair's_order": {"agree": 3, "disagree": 0}, "mean_difference": 0.0667, "mean_absolute_difference_as_percent_of_the_mean_size": 0.4, "mean_absolute_difference_in_changes_between_members_as_percent_of_their_mean_size": 42.1}}}]}